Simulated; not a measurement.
{"formula": "AlF3", "space_group": "R-3c", "property": "point defect", "of": {"defect": "Ge on Al's site"}, "method": {"name": "HSE06 supercell at one k-point, with the atoms relaxed from where r²SCAN left them after a search in PBEsol, and corrected for its size, with r²SCAN's changes of energy in a larger supercell of 152 atoms", "program": "VASP 6.6.1, with our DFT code for the band gap and the permittivities, and pydefect 0.10.1 for the correction", "known_error": "Twenty donors' levels were 0.13 eV from measured ones on average, but the eight deeper than 0.1 eV were 0.3 off and the worst 1.2; those tests had no larger supercell and no relaxation in the hybrid."}, "notes": ["Charges from +1 to −1 were calculated, in a supercell of 64 atoms whose images lie 9.8 Å apart. There, at one mean-value k-point, away from Γ, VASP relaxed nine defect structures with PBEsol, and then, with r²SCAN, the best at each charge that the defect held. A relaxation stops, often at its first step in the second functional, once it is predicted to gain under 4 meV more in the first or 8 meV in the second, and that gain is counted. One that runs out of steps may have up to 50 meV left. The size correction (after Kumagai and Oba) uses a static permittivity of 4.7 to 4.9 by axis.", "Only the nearest neighbours are listed, so longer bonds may be left out.", "The remaining notes are on the crystal's structure and ground state.", "The gap of a halide in r²SCAN is typically 25 to 35% too narrow, by our tests."], "caution": "Some of these results are doubtful; see the notes after them.", "structure": {"cell": {"a": 4.884, "c": 12.482}, "sites": [["Al", "6b", 0, 0, 0], ["F", "18e", 0.4136, 0, 0.25]], "relaxed_in": "r²SCAN", "starting_structure": "a measured one from the Crystallography Open Database"}, "values": {"host_band_gap_eV": 10.52, "stable_charges": [1, -1], "further_charges_may_be_stable": true, "transition_levels": [{"charges": "+1/-1", "above_valence_band_eV": 6.44, "below_conduction_band_eV": 4.08}]}, "ground_state": {"method": "r²SCAN", "program": "our DFT code", "energy_above_hull_meV_per_atom": 0, "magnetic_order": "none"}, "notes_on_the_results": {"notes": ["VASP then relaxed the perfect cell and three of the defect's structures in HSE06, on the same lattice. The perfect cell's atoms moved by up to 0.01 Å, which gained 0.01 eV, and the defect's structures were given the same moves beforehand. The valence-band top is the perfect cell's highest level, moved by r²SCAN's step from its k-point to the true top. The gap of 10.52 eV is HSE06's by our DFT code on r²SCAN's structure, plus the 0.01 eV by which relaxing widened it at the cell's k-point.", "With r²SCAN, VASP also relaxed the states that are stable or nearly so in a larger supercell, of 152 atoms whose images lie 12.5 Å apart, and corrected them likewise. That changed their energies by +0.04 eV at +1, −0.03 eV at 0 and −0.22 eV at −1. HSE06 wasn't run in that cell, and its energies at those charges are given the same changes.", "As the Fermi level rises through the gap, the defect's charge goes from +1 to −1. (+1/−1) lies 6.44 eV above the valence-band top and 4.08 eV below the conduction-band bottom. It takes more than one electron at once, but there the charge 0 lies 0.08 eV higher, so near that a negative U isn't shown.", "Counting from the valence-band top, the study from r²SCAN's energies, in HSE06's gap of 10.51 eV on r²SCAN's structure, has (+1/−1) at 6.54 eV.", "At a charge of +1, it has 6 F at 1.81 Å, where Al had 6 F at 1.80 Å. At a charge of −1, it has 6 F at 2.12 Å, where Al had 6 F at 1.80 Å.", "The defect's own relaxation in HSE06 gained 0.01 eV at +1, 0.01 eV at 0 and 0.01 eV at −1.", "The following capture's numbers are only for information, and aren't settled, since one of its two states isn't counted as stable. At a charge of −1 the defect can capture a hole from the valence-band top, which frees 6.36 eV. The atoms then move, by 2.4 amu^½ Å in mass-weighted distance, and give 2.12 eV to phonons, so the emission peaks at 4.23 eV. Of that relaxation, 0.67 eV is the correction for the cell's size, mostly for the ions' polarisation beyond it. The motion and its forces are only those within the cell. By the forces that set off that motion, the phonons' mean energy is 66 meV, and so the Huang–Rhys factor is 32. That makes the band 0.88 eV wide at half its height in the cold, and 0.95 eV at 300 K. The two states' parabolas cross 2.1 eV up, which is the classical barrier to capture without light. Any error in HSE06's gap passes into these energies. This capture is at the level (0/−1), 6.36 eV above the valence-band top and 4.16 eV below the conduction-band bottom. That isn't among the levels above, since the state at a charge of 0 misses being stable by 0.08 eV where it comes nearest. In that state, with one unpaired electron and 50% of the atoms' spin on one Ge, it has 6 F at 1.95 Å, where Al had 6 F at 1.80 Å.", "HSE06 often makes so wide a gap too narrow, by a few tenths of an eV or, in the widest, by over 2 eV, so levels may lie further from one edge or both than is given, and one just inside the true gap may be missed."]}, "run_times": {"this_property": ["Our DFT code, r²SCAN single point (8 atoms, 5×5×5 k-mesh): 4 s on 4 vCPUs (AMD EPYC).", "Our DFT code, HSE06 single point with band energies (8 atoms, 4×4×4 k-mesh, bands at 1 k-point): 8 s on 16 vCPUs (AMD EPYC).", "Our DFT code, r²SCAN single point with band energies (8 atoms, 6×6×6 k-mesh, bands at 4 k-points): 4 s on 4 vCPUs (AMD EPYC).", "Our DFT code, r²SCAN DFPT Γ-point phonons, permittivity and Born charges with their ground state (8 atoms, 5×5×5 k-mesh, 5×5×5 k-mesh for the density and further k-points of its own for the field's response): 8 s on 16 vCPUs (AMD EPYC).", "pydefect, finite-size charge corrections, 13 runs: 2 to 3 s each on 4 vCPUs, summing to 28 s.", "Its runs, timed or not, include those on the perfect crystal, and the semilocal search for the defect's structures."]}}